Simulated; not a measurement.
{"formula": "Mo2MnSnN", "space_group": "P4/mmm", "property": "relaxed structure and formation energy", "method": {"name": "r²SCAN", "program": "dft", "known_error": "On magnetic metals in our tests, it missed measured formation enthalpies by 0.08 eV per atom and volumes by 2% on average. Its competing phases and elements may have used any of our builds. Put on one zero, their energies agreed within 0.13 meV per atom in nine of ten, but about one magnetic run in fifty ended in another state."}, "notes": ["A learned potential took the relaxation's first steps, and DFT finished it. No distortion of lower symmetry was looked for, except any that an order of spins or orbitals brings, so the crystal may be unstable against one.", "The values with spin–orbit coupling rest on a further run, with no atom moved and the spins started along c. All the others leave it out.", "The hull is built from a list of measured and predicted phases of these elements, in the same method. Most of those were relaxed by a learned potential and then loosely by DFT, which in a few left the potential's cell as it was.", "In our tests the cohesive energies of 22 transition metals missed by 0.4 eV per atom on average, and a compound carries its elements' errors in proportion.", "The states at the Fermi level are averaged over about 0.1 eV.", "Our list of phases has no other structure of this formula, so none was compared.", "r²SCAN can give a metal moments that are too large, or that the real one lacks, and can choose the wrong order."], "values": {"formation_energy_eV_per_atom": -0.147, "energy_above_hull_meV_per_atom": 128, "cohesive_energy_eV_per_atom": 4.65, "band_gap_eV": 0.0, "states_at_fermi_level_per_eV_per_atom": 0.53, "unenhanced_sommerfeld_coefficient_mJ_per_K2_per_mol_of_atoms": 1.25, "density_g_per_cm3": 8.99, "volume_Å3_per_atom": 14.03, "magnetic_order": "ferromagnetic", "kind_of_order_is_decided_in_this_method": true, "net_moment_μB_per_formula_unit": 1.87, "formation_energy_with_spin_orbit_eV_per_atom": -0.145, "band_gap_with_spin_orbit_eV": 0.0, "states_at_fermi_level_with_spin_orbit_per_eV_per_atom": 0.57, "dimensions_of_bonding": 3, "is_polar": false, "nearest_neighbours_Å": {"Mn–N": 1.98, "Mo–N": 2.1, "Mo–Sn": 2.89}, "neighbours": {"Mo": "2 N at 2.10 Å (180° apart), 4 Mn at 2.89 Å, 4 Sn at 2.89 Å and 4 Mo at 2.98 Å", "Mn": "2 N at 1.98 Å (180° apart), 8 Mo at 2.89 Å and 4 Sn at 2.98 Å", "Sn": "8 Mo at 2.89 Å and 4 Mn at 2.98 Å [cuboctahedron]", "N": "2 Mn at 1.98 Å and 4 Mo at 2.10 Å [NMn₂Mo₄ octahedron]"}, "shortest_distances_of_other_pairs_Å": {"Mn–Mn": 3.96, "Sn–Sn": 3.96}, "lowest_mixture_of_other_formulas": [{"formula": "Mo", "share_of_atoms": 0.35}, {"formula": "Mn3N2", "space_group": "I4/mmm", "share_of_atoms": 0.25, "formation_energy_eV_per_atom": -0.585, "structure_is_from": "the Materials Project"}, {"formula": "MnMoN2", "space_group": "P6_3/mmc", "share_of_atoms": 0.2, "formation_energy_eV_per_atom": -0.646, "structure_is_from": "our own calculations"}, {"formula": "Sn", "share_of_atoms": 0.2}], "energy_above_that_mixture_meV_per_atom": 128}, "structure": {"cell": {"a": 4.208, "c": 3.961}, "sites": [["Mo", "2e", 0, 0.5, 0.5], ["Mn", "1a", 0, 0, 0], ["Sn", "1c", 0.5, 0.5, 0], ["N", "1b", 0, 0, 0.5]], "relaxed_in": "r²SCAN", "before_relaxation": {"source": "a calculated one from the Alexandria database", "space_group": "P4/mmm", "cell": {"a": 4.208, "c": 3.953}, "sites": [["Mo", "2e", 0, 0.5, 0.5], ["Mn", "1a", 0, 0, 0], ["Sn", "1c", 0.5, 0.5, 0], ["N", "1b", 0, 0, 0.5]]}}, "notes_on_the_results": {"notes": ["The formation energy is relative to bcc Mo, antiferromagnetic δ-Mn (lower in r²SCAN than its usual form), grey Sn and N₂ molecules."]}, "run_times": {"relaxation_and_ground_state": ["The learned potential PET-OMat, first guess at the structure, which DFT may not use (5 atoms): 8 s on 4 vCPUs (AMD EPYC).", "r²SCAN single point, 11 runs: from 4 s (5 atoms, 128 k-points, spin-polarised) to 25 s (10 atoms, 300 k-points, spin-polarised, light settings) on 4 vCPUs, summing to 2.1 min.", "r²SCAN single point, 3 runs (spin-polarised): from 7 s (10 atoms, 384 k-points, light settings) to 33 s (20 atoms, 160 k-points, light settings) on 16 vCPUs (AMD EPYC), summing to 49 s.", "r²SCAN relaxation (5 atoms, 588 k-points, spin-polarised, 5 steps): 31 s on 4 vCPUs (Intel Xeon).", "r²SCAN relaxation, 4 runs (spin-polarised): from 11 s (5 atoms, 1,458 k-points, 4 steps) to 41 s (20 atoms, 160 k-points, 4 steps) on 16 vCPUs, summing to 88 s.", "r²SCAN single point (5 atoms, 600 k-points, spin-polarised, light settings): 47 s on 4 vCPUs (Intel Xeon).", "r²SCAN single point with band energies (5 atoms, 1,458 k-points, bands at 283 k-points, spin-polarised): 23 s on 16 vCPUs (Intel Xeon).", "r²SCAN single point with density of states (5 atoms, 250 k-points, 2,000-point k-mesh for the density of states, spin-polarised): 32 s on 4 vCPUs (Intel Xeon).", "r²SCAN+SOC single point with density of states (5 atoms, 250 k-points, 2,000-point k-mesh for the density of states): 13 s on 16 vCPUs (AMD EPYC).", "Together these used 63 vCPU-minutes."]}}